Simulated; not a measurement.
{"material": "amorphous SiO₂/largely crystalline HfO₂ with an oxide layer of 50% Ce and 50% Po", "family": "dipole layers between amorphous silica and largely crystalline hafnia", "design": {"dopant": "Ce", "codopant": "Po", "share": 50}, "added_cations_1e14_per_cm2": {"Ce": 3.63, "Po": 3.63}, "method": "Learned potentials made this structure. NEP89 quenched the two films, and PET-MAD relaxed them, and then, with every mass set to 25 u, melted the middle of the stack at 5000 K, held it at 3200 K for 4.5 ps, cooled it to 1400 K in 9 ps and then to 100 K, and relaxed it. r²SCAN at 500 eV (PAW, Γ point, dipole correction) then relaxed it for up to 12 steps, towards 0.12 eV/Å. Atoms tagged 0 stayed where the potentials put them, and those tagged 2 moved as one body. The undoped stacks' and crystalline oxides' values were calculated beforehand in the DFT code, with the same PAW files. A threshold shift is the vacuum step of a blank, which is the same stack with a layer of HfO₂, less this stack's.", "check_against_measurements": "This method missed its check: for six elements, differences between mean shifts were 0.32 V off, where 0.25 was allowed and predicting no change gives 0.44. That supports a large change's direction, and not its size. The other quantities are unchecked. No measured shift was compared for Ce. No measured shift was compared for Po.", "limits": "There is no silicon channel, gate metal or fixed charge, and the layer was put at the interface by hand. The potentials have no explicit long-range electrostatics. PET-MAD's energies favour large dipoles more than r²SCAN's do, so it probably exaggerates differences between layers. The slab's free faces can set its gap. The melt's height is fixed by an assumed volume for each oxide, which the added thickness mostly repeats.", "note": "This is one small glass. Its step scatters from glass to glass by 0.6 to 1.2 V, depending on the layer, so only the mean of many is a prediction. A state's shares are as the DFT code divides it among the atoms, and another division would give other shares.", "zero_of_the_shifts": "The blank only adds HfO₂ to HfO₂, which should shift nothing, yet its vacuum step lies 0.26 ± 0.05 V from that of the stack with no layer, for an unknown cause. So the zero of these shifts is unsure by about that much, and those from the blank were mostly more negative than the measured ones.", "threshold_shift_of_all_cells_V": {"mean": -0.741, "standard_error": 0.06, "cells": 122, "mean_from_the_stack_with_no_layer": -0.474}, "r2SCAN": {"vacuum_step_hafnia_less_silica_eV": -0.951, "slab_gap_eV": 1.33, "highest_filled_state_shares": {"O": 0.93, "Si": 0.0, "Hf": 0.04, "Ce": 0.02, "Po": 0.01}, "lowest_empty_state_shares": {"O": 0.04, "Si": 0.0, "Hf": 0.0, "Ce": 0.96, "Po": 0.0}, "threshold_shift_V": -0.667, "largest_force_left_eV_per_angstrom": 0.148, "dopants": {"Ce": {"effective_coordination_number": 5.04, "oxygen_bond_angstrom": 2.243, "share_of_its_oxygens_on_Si": 0.38, "share_of_its_oxygens_on_Hf": 0.67}, "Po": {"effective_coordination_number": 3.12, "oxygen_bond_angstrom": 2.02, "share_of_its_oxygens_on_Si": 0.31, "share_of_its_oxygens_on_Hf": 0.46}}, "Si_O_Si_bridges": 40, "oxygens_on_one_Si": 17, "O_O_bonds": 0}, "structure_from_the_learned_potentials": {"cell_angstrom": [10.5, 10.5, 30.0], "elements": "O O O O O O Si Si O Si Si O Si Si O O O Si O O O O O Si O Si O O O O O O Si O O Si Si Si O Si O O O O Si O O O Si O O Si Si Si O Si O O O Si O Si O O O Si O O O Si O O O Hf O Hf O O Hf O O O O O Hf Hf O O O O O O Hf O Hf O O O O Hf O O O O O O Hf Hf Hf Hf O O Hf O O O Hf Hf O O O Hf O O O Hf Hf Hf O Hf O O O Hf Hf O O Hf O O O O O Hf Ce O Ce O O O O Ce Po O O Po O O O O Po O Ce Po O O O O", "tags": "010010110101110000001111100001100101110110010101000011100010001111111111211221122212122212112112111122211112121122222122212122222121121112112111111111111111111111111111", "positions_angstrom": [[6.141, 8.973, 7.552], [6.314, 1.981, 12.12], [9.391, 1.949, 9.312], [10.166, 5.298, 6.506], [0.919, 7.763, 10.106], [6.963, 2.756, 8.664], [8.333, 3.216, 9.444], [0.042, 9.765, 19.756], [1.742, 6.793, 5.734], [4.801, 8.55, 10.506], [8.683, 5.002, 7.112], [8.688, 8.69, 14.529], [6.591, 3.59, 11.931], [2.965, 8.204, 12.808], [5.403, 3.307, 6.706], [3.148, 7.397, 7.91], [1.824, 9.548, 8.235], [3.17, 6.574, 6.506], [3.683, 3.306, 8.684], [4.172, 9.455, 9.301], [6.396, 8.749, 10.831], [0.05, 1.976, 17.334], [8.356, 6.108, 14.984], [2.945, 2.719, 10.045], [4.538, 6.948, 10.436], [0.199, 6.823, 6.256], [8.494, 9.266, 6.828], [4.538, 7.1, 5.777], [6.724, 8.22, 5.256], [1.62, 1.709, 10.177], [0.345, 3.004, 11.984], [7.877, 6.436, 6.89], [0.592, 8.653, 8.822], [2.5, 4.043, 10.885], [10.077, 9.801, 9.305], [9.093, 0.427, 9.776], [0.126, 7.232, 11.498], [8.533, 7.226, 13.852], [7.638, 0.006, 9.066], [7.525, 7.574, 11.201], [3.885, 9.056, 11.76], [3.407, 5.007, 6.757], [8.854, 4.558, 8.685], [0.36, 5.606, 11.255], [5.357, 8.448, 6.195], [5.417, 4.455, 11.135], [4.016, 9.436, 6.537], [1.295, 0.555, 12.697], [8.147, 7.855, 6.046], [7.968, 3.675, 6.426], [6.979, 1.038, 6.719], [7.304, 10.127, 7.539], [0.649, 1.425, 11.511], [5.571, 5.733, 10.126], [7.313, 7.227, 12.772], [4.506, 4.257, 7.673], [0.11, 7.644, 7.658], [5.345, 5.358, 8.586], [3.703, 2.596, 13.533], [3.329, 9.028, 7.985], [9.567, 7.525, 5.278], [6.842, 2.643, 7.054], [7.937, 3.566, 10.991], [1.351, 0.128, 19.188], [9.64, 0.68, 11.327], [1.199, 1.87, 16.239], [4.104, 1.79, 10.717], [9.95, 7.006, 13.103], [7.069, 6.31, 10.291], [1.23, 4.402, 11.858], [1.827, 4.826, 13.302], [0.643, 2.785, 14.949], [10.342, 3.619, 24.742], [6.915, 4.787, 15.498], [10.374, 0.002, 21.204], [10.34, 10.309, 23.216], [5.09, 9.191, 22.929], [2.618, 2.55, 16.725], [4.86, 6.381, 20.603], [5.09, 6.469, 22.73], [5.091, 3.939, 22.92], [6.838, 3.62, 24.739], [2.494, 6.352, 18.806], [8.59, 9.194, 22.924], [5.031, 1.34, 20.535], [6.84, 5.058, 23.21], [10.343, 6.425, 24.682], [10.338, 1.176, 24.693], [2.703, 5.516, 15.821], [1.589, 9.189, 22.925], [10.472, 5.543, 21.091], [3.207, 5.282, 21.14], [1.589, 7.717, 24.313], [0.542, 8.229, 19.877], [4.334, 7.877, 15.316], [8.591, 3.944, 22.927], [3.3, 7.842, 20.857], [8.675, 4.808, 19.273], [5.328, 6.116, 15.258], [7.37, 9.992, 15.424], [5.098, 1.218, 22.732], [8.59, 6.471, 22.727], [3.337, 8.865, 24.744], [6.912, 10.415, 20.963], [7.17, 9.58, 17.263], [0.784, 7.717, 15.665], [6.787, 3.912, 19.111], [1.59, 2.47, 24.318], [8.624, 6.219, 20.617], [5.09, 7.718, 24.316], [1.442, 0.344, 15.76], [10.21, 2.433, 20.508], [10.342, 5.056, 23.21], [3.341, 6.422, 24.685], [1.595, 6.466, 22.727], [10.338, 8.866, 24.74], [3.34, 10.303, 23.215], [6.968, 9.267, 19.189], [6.84, 6.426, 24.684], [6.841, 8.867, 24.742], [8.591, 1.224, 22.732], [1.712, 1.65, 20.584], [1.592, 3.937, 22.923], [6.357, 1.219, 15.162], [3.342, 3.616, 24.741], [3.341, 5.055, 23.211], [8.589, 7.721, 24.312], [5.092, 2.472, 24.314], [3.343, 1.174, 24.685], [8.494, 1.363, 20.515], [1.586, 1.217, 22.735], [6.769, 5.412, 21.015], [3.769, 8.572, 17.082], [6.84, 10.309, 23.217], [10.065, 3.412, 18.602], [8.398, 3.352, 15.661], [8.242, 2.378, 18.772], [8.591, 2.471, 24.319], [3.324, 0.118, 21.075], [1.51, 3.358, 19.273], [6.845, 1.177, 24.693], [6.705, 2.514, 20.754], [3.506, 2.551, 20.37], [1.658, 6.627, 20.606], [3.419, 9.071, 19.067], [9.064, 10.228, 19.199], [3.045, 4.398, 18.258], [9.093, 7.85, 10.952], [4.97, 4.99, 19.169], [6.623, 4.224, 13.403], [5.343, 2.517, 18.303], [3.919, 4.739, 14.049], [4.528, 1.092, 12.571], [5.786, 8.998, 14.772], [9.19, 0.558, 14.891], [9.267, 2.433, 14.157], [5.091, 10.482, 19.009], [5.46, 7.913, 19.442], [8.161, 7.8, 19.705], [0.474, 4.899, 17.398], [4.793, 1.721, 16.497], [6.951, 4.819, 17.387], [0.587, 9.473, 14.42], [0.67, 5.663, 15.508], [5.017, 3.588, 15.774], [1.415, 8.036, 12.421], [2.944, 9.066, 14.198], [3.769, 6.906, 13.334]]}, "structure_after_r2SCAN": {"cell_angstrom": [10.5, 10.5, 30.0], "elements": "O O O O O O Si Si O Si Si O Si Si O O O Si O O O O O Si O Si O O O O O O Si O O Si Si Si O Si O O O O Si O O O Si O O Si Si Si O Si O O O Si O Si O O O Si O O O Si O O O Hf O Hf O O Hf O O O O O Hf Hf O O O O O O Hf O Hf O O O O Hf O O O O O O Hf Hf Hf Hf O O Hf O O O Hf Hf O O O Hf O O O Hf Hf Hf O Hf O O O Hf Hf O O Hf O O O O O Hf Ce O Ce O O O O Ce Po O O Po O O O O Po O Ce Po O O O O", "tags": "010010110101110000001111100001100101110110010101000011100010001111111111211221122212122212112112111122211112121122222122212122222121121112112111111111111111111111111111", "positions_angstrom": [[6.141, 8.973, 7.552], [6.295, 2.113, 12.283], [9.391, 1.949, 9.312], [10.166, 5.298, 6.506], [0.923, 7.81, 10.132], [6.963, 2.756, 8.664], [8.333, 3.215, 9.438], [0.042, 10.313, 19.719], [1.742, 6.793, 5.734], [4.771, 8.59, 10.533], [8.683, 5.002, 7.112], [8.734, 9.121, 14.255], [6.687, 3.692, 11.995], [2.85, 8.411, 12.808], [5.403, 3.307, 6.706], [3.148, 7.397, 7.91], [1.824, 9.548, 8.235], [3.17, 6.574, 6.506], [3.683, 3.306, 8.684], [4.172, 9.455, 9.301], [6.358, 8.83, 10.832], [0.1, 2.454, 17.35], [8.312, 6.661, 15.142], [2.92, 2.794, 10.047], [4.541, 6.98, 10.458], [0.199, 6.823, 6.256], [8.494, 9.266, 6.828], [4.538, 7.1, 5.777], [6.724, 8.22, 5.256], [1.6, 1.789, 10.165], [0.301, 3.134, 11.938], [7.877, 6.436, 6.89], [0.592, 8.653, 8.822], [2.454, 4.149, 10.82], [10.077, 9.801, 9.305], [9.1, 0.427, 9.776], [0.078, 7.343, 11.527], [8.534, 7.559, 13.828], [7.638, 0.006, 9.066], [7.497, 7.678, 11.202], [3.824, 9.155, 11.733], [3.407, 5.007, 6.757], [8.854, 4.558, 8.685], [0.301, 5.716, 11.244], [5.357, 8.448, 6.195], [5.496, 4.543, 11.207], [4.016, 9.436, 6.537], [1.316, 0.789, 12.724], [8.147, 7.855, 6.046], [7.968, 3.675, 6.426], [6.979, 1.038, 6.719], [7.304, 10.127, 7.539], [0.617, 1.558, 11.49], [5.591, 5.777, 10.13], [7.284, 7.406, 12.788], [4.506, 4.257, 7.673], [0.11, 7.644, 7.658], [5.345, 5.358, 8.586], [3.795, 2.789, 13.647], [3.329, 9.028, 7.985], [9.567, 7.525, 5.278], [6.842, 2.643, 7.054], [7.967, 3.558, 10.98], [1.361, 0.668, 19.16], [9.664, 0.719, 11.326], [1.277, 2.276, 16.293], [4.07, 1.923, 10.803], [9.883, 7.036, 13.112], [7.077, 6.399, 10.292], [1.202, 4.522, 11.807], [1.803, 4.972, 13.239], [0.737, 3.087, 14.931], [10.339, 4.211, 24.723], [6.95, 5.19, 15.476], [10.397, 0.549, 21.169], [10.337, 10.902, 23.198], [5.088, 9.784, 22.91], [2.684, 2.985, 16.761], [4.878, 6.975, 20.609], [5.087, 7.062, 22.711], [5.088, 4.532, 22.901], [6.835, 4.212, 24.72], [2.444, 6.785, 18.785], [8.587, 9.787, 22.905], [5.031, 1.873, 20.482], [6.837, 5.65, 23.191], [10.34, 7.018, 24.663], [10.335, 1.768, 24.674], [2.594, 5.905, 15.839], [1.586, 9.782, 22.906], [10.478, 6.1, 21.072], [3.225, 5.855, 21.103], [1.586, 8.31, 24.294], [0.539, 8.776, 19.819], [4.394, 8.263, 15.23], [8.588, 4.537, 22.909], [3.284, 8.418, 20.763], [8.653, 5.328, 19.294], [5.336, 6.479, 15.193], [7.432, 10.343, 15.382], [5.095, 1.811, 22.714], [8.587, 7.064, 22.708], [3.334, 9.458, 24.725], [6.877, 10.97, 20.913], [7.28, 9.79, 17.185], [0.686, 8.132, 15.68], [6.793, 4.462, 19.138], [1.587, 3.063, 24.299], [8.626, 6.758, 20.619], [5.087, 8.311, 24.297], [1.525, 0.717, 15.894], [10.177, 2.968, 20.49], [10.34, 5.648, 23.191], [3.338, 7.015, 24.667], [1.592, 7.059, 22.709], [10.336, 9.459, 24.722], [3.337, 10.896, 23.196], [6.994, 9.784, 19.137], [6.837, 7.018, 24.666], [6.838, 9.46, 24.723], [8.588, 1.816, 22.714], [1.684, 2.185, 20.572], [1.589, 4.53, 22.905], [6.576, 1.652, 15.481], [3.339, 4.209, 24.722], [3.338, 5.648, 23.192], [8.586, 8.314, 24.293], [5.089, 3.064, 24.296], [3.34, 1.767, 24.666], [8.472, 1.906, 20.509], [1.583, 1.81, 22.716], [6.768, 5.99, 21.018], [3.853, 8.954, 16.989], [6.838, 10.902, 23.198], [10.013, 3.914, 18.551], [8.632, 3.928, 15.742], [8.205, 2.887, 18.747], [8.588, 3.064, 24.3], [3.339, 0.702, 21.03], [1.453, 3.879, 19.267], [6.842, 1.769, 24.674], [6.692, 3.068, 20.756], [3.492, 3.117, 20.3], [1.644, 7.178, 20.569], [3.419, 9.591, 18.96], [9.056, 10.773, 19.177], [3.134, 4.798, 18.438], [9.067, 7.978, 10.973], [5.023, 5.591, 19.171], [6.997, 4.369, 13.415], [5.307, 3.067, 18.354], [3.746, 4.993, 14.206], [4.487, 1.27, 12.641], [5.78, 9.488, 14.65], [9.243, 0.967, 14.956], [9.32, 2.856, 14.264], [5.114, 11.038, 18.881], [5.456, 8.49, 19.425], [8.161, 8.36, 19.757], [0.26, 5.483, 17.419], [4.885, 2.149, 16.579], [6.95, 5.24, 17.353], [0.61, 9.931, 14.468], [0.556, 6.112, 15.559], [5.104, 3.967, 15.75], [1.29, 8.252, 12.458], [2.913, 9.368, 14.141], [3.651, 7.137, 13.383]]}, "run_times": ["melt and quench of 2 cells with the learned potential PET-MAD, 64 runs (168 atoms): 2,161 to 6,933 s each on 4 vCPUs (AMD EPYC, Intel Xeon).", "r²SCAN relaxation, 127 runs (168 atoms): 713 to 6,654 s each on 16 vCPUs (AMD EPYC, Intel Xeon).", "HSE06 single point, 4 runs (168 atoms): 959 to 1,657 s each on 16 vCPUs (AMD EPYC, Intel Xeon).", "r²SCAN relaxation, with no result as it passed its time limit: 21,604 s on 16 vCPUs (Intel Xeon)."]}